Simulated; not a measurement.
{"formula": "In3AlN4", "space_group": "Cm", "property": "band gap's change with temperature", "method": {"name": "the non-adiabatic theory of Allen, Heine and Cardona, with r²SCAN's electrons and harmonic phonons from displaced atoms in a supercell, and a learned potential's thermal expansion", "program": "VASP 6.6.1, with our DFT code for the Born charges, the electronic permittivity and the expansion's effect on the gap; UPET 0.3.1 for the learned potentials; phonopy 4.13.0 to test the phonons; and our own scripts for the force constants, the longest polar waves, Fröhlich's estimate and the expansion", "known_error": "In our tests on tetrahedral group IV, III–V and II–VI semiconductors, 12 slopes near 300 K were typically 12% off measurement, mostly too gentle, and 15 zero-point shifts 40% off (most against the values in Miglio et al., arXiv:2011.12765), mostly too large in size, but other crystals may err far more: in LiH the method missed nearly all of the gap's measured fall from 0 to 300 K."}, "notes": ["Each shift, and each change of the cell, is from the static crystal, whose atoms are at rest. A band edge's shift is positive upward in energy. The edges' wave vectors are the ground state's, and a real or warm crystal may order its valleys otherwise. Excitons, spin–orbit coupling and the phonons' anharmonicity are left out.", "The thermal expansion is by the quasi-harmonic approximation to first order, in the learned potential PET-OMAD, on a structure that the potential relaxed and DFT didn't. Its strains are put on the cell that is given, and DFT gives their effect on the gap.", "Such potentials' expansions are typically 10 to 20% off measurement, and sometimes far more, and they often err on which axis expands more.", "The phonons were calculated in one supercell, of 96 atoms and with one wave vector for its electrons, and interpolated to a mesh of 22×22×12, with a correction for longer polar waves.", "The interpolation has the atoms' dipoles but not their quadrupoles, which overstates the piezoelectric coupling to sound, and can steepen the gap's fall by a few hundredths of a meV/K.", "Fröhlich's binding, αħω, is what the field of the polar phonons alone would give a carrier at its band edge, and is only for comparison. Its mass is the square of the mean of √m over directions and over the edge's bands, a polar phonon's energy from the edge.", "The gap at 300 K is the ground state's gap plus the shift, so it has that gap's error."], "values": {"slope_at_300_K_meV_per_K": -0.28, "zero_point_shift_meV": -145, "shift_at_300_K_meV": -193, "change_from_0_to_300_K_meV": -48, "band_gap_at_300_K_in_r²SCAN_eV": 0.54, "by_vibrations_at_a_fixed_lattice": {"slope_at_300_K_meV_per_K": -0.25, "zero_point_shift_meV": -123, "shift_at_300_K_meV": -167}, "by_thermal_expansion": {"slope_at_300_K_meV_per_K": -0.03, "zero_point_shift_meV": -22, "shift_at_300_K_meV": -25}, "valence_edge_at_a_fixed_lattice": {"at": "Γ", "slope_at_300_K_meV_per_K": 0.15, "zero_point_shift_meV": 80, "shift_at_300_K_meV": 108}, "conduction_edge_at_a_fixed_lattice": {"at": "Γ", "slope_at_300_K_meV_per_K": -0.09, "zero_point_shift_meV": -43, "shift_at_300_K_meV": -59}, "frohlich_coupling": {"hole": 0.87, "electron": 0.28}, "frohlich_binding_meV": {"hole": 67, "electron": 22}, "frohlich_mass_m_e": {"hole": 1.1, "electron": 0.11}, "mean_electronic_permittivity": 6.8, "mean_static_permittivity": 11.6, "mean_polar_phonon_meV": 77, "mean_phonon_meV": 47, "rms_displacement_along_one_axis_pm": {"N": {"0 K": 5.2, "300 K": 7.2}, "Al": {"0 K": 4.4, "300 K": 6.5}, "In": {"0 K": 3.4, "300 K": 6.9}}, "volume_change_in_a_learned_potential_percent": {"0 K": 0.72, "300 K": 0.89}, "axes_change_at_300_K_in_a_learned_potential_percent": {"a": 0.19, "b": 0.35, "c": 0.34}}, "structure": {"cell": {"a": 12.596, "b": 3.421, "c": 5.952, "beta": 117.86}, "sites": [["In", "2a", 0, 0, 0], ["In", "2a", 0.2424, 0, 0.9055], ["In", "2a", 0.4867, 0, 0.4897], ["Al", "2a", 0.7442, 0, 0.4169], ["N", "2a", 0.1964, 0, 0.2227], ["N", "2a", 0.4326, 0, 0.0973], ["N", "2a", 0.6818, 0, 0.6555], ["N", "2a", 0.9157, 0, 0.5901]], "relaxed_in": "r²SCAN", "starting_structure": "an ordered model of a disordered alloy, made by putting other elements into a structure from the Materials Project or the Crystallography Open Database and relaxing it with the learned potential PET-OMat"}, "ground_state": {"method": "r²SCAN", "program": "our DFT code", "energy_above_hull_meV_per_atom": 69, "band_gap_eV": 0.73, "magnetic_order": "none"}, "notes_on_the_results": {"notes": ["A second learned potential, PET-MAD, gives its own expansion, likewise of a structure that it relaxed, which moves the gap by −21 meV at 0 K and −25 meV at 300 K, with a slope of −0.035 meV/K.", "Halving that mesh moves the shifts at 0 and 300 K by 16 and 12 meV, and the slope by 0.03 meV/K.", "In VASP's runs for the vibrations, the gap between the wave vectors of the ground state's edges is 0.75 eV before any shift.", "The remaining notes are on the crystal's structure and ground state.", "At its size, the gap in r²SCAN is typically 20 to 40% too narrow, by our tests, and can be under half the real one."]}, "run_times": {"this_property": ["Our DFT code, r²SCAN single point, 8 runs (8 atoms, 384 k-points): 13 to 15 s each on 4 vCPUs (AMD EPYC), summing to 1.8 min.", "Our DFT code, r²SCAN DFPT permittivity and Born charges with their ground state (8 atoms, 384 k-points, 384-point k-mesh for the density and further k-points of its own for the field's response): 72 s on 16 vCPUs (AMD EPYC).", "The learned potential PET-OMAD, relaxation, and quasi-harmonic phonons in supercells (8-atom unit cell): 63 s on 4 vCPUs (AMD EPYC).", "Our DFT code, r²SCAN single point with band energies, 7 runs (8 atoms, 192 k-points, bands at 66 k-points): 9 to 11 s each on 4 vCPUs (AMD EPYC), summing to 71 s.", "The learned potential PET-MAD, relaxation, and quasi-harmonic phonons in supercells (8-atom unit cell): 81 s on 4 vCPUs (AMD EPYC)."]}}